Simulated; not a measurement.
{"formula": "C11H14ClNO2", "space_group": "P2_1", "property": "band gap under pressure", "method": {"name": "r²SCAN+rVV10, from cells of slightly less and more volume with the shape and atoms relaxed, at 0 K", "program": "dft", "known_error": "In our tests of r²SCAN on nine mostly stiff crystals without moments, the gap's dE/d ln V was on average 1.0 eV from the measured one and its dE/dP 7 meV per GPa, though a soft crystal's error per GPa can be many times that."}, "notes": ["Its molecules, chains or layers are only weakly bound to one another, so the modulus, and any slope per GPa, is rough.", "The remaining notes are on the crystal's structure and ground state.", "In a crystal of molecules, the gap in r²SCAN+rVV10 was typically 35 to 45% narrower than by G₀W₀ in our tests."], "caution": "Some of these results are doubtful; see the notes after them.", "structure": {"cell": {"a": 10.628, "b": 4.684, "c": 11.381, "beta": 109.92}, "sites": [["C", "2a", 0.0063, 0, 0.3238], ["C", "2a", 0.1068, 0.3619, 0.7788], ["C", "2a", 0.133, 0.4396, 0.9031], ["C", "2a", 0.1354, 0.8248, 0.3536], ["C", "2a", 0.1788, 0.7757, 0.2402], ["C", "2a", 0.1832, 0.1458, 0.752], ["C", "2a", 0.2324, 0.3041, 0.9993], ["C", "2a", 0.2492, 0.9748, 0.4531], ["C", "2a", 0.2826, 0.0069, 0.847], ["C", "2a", 0.3059, 0.0879, 0.9699], ["C", "2a", 0.4565, 0.9202, 0.6272], ["H", "2a", -0.0035, 0.2115, 0.4729], ["H", "2a", 0.0242, 0.2139, 0.2937], ["H", "2a", 0.0762, 0.6112, 0.9255], ["H", "2a", 0.1036, 0.6522, 0.1687], ["H", "2a", 0.1191, 0.6172, 0.3897], ["H", "2a", 0.1658, 0.0846, 0.6559], ["H", "2a", 0.1933, 0.9782, 0.1989], ["H", "2a", 0.2546, 0.3693, 0.0954], ["H", "2a", 0.2729, 0.6579, 0.2681], ["H", "2a", 0.3182, 0.5916, 0.5314], ["H", "2a", 0.3411, 0.837, 0.8266], ["H", "2a", 0.4348, 0.1003, 0.6781], ["H", "2a", 0.476, 0.4927, 0.4207], ["H", "2a", 0.4938, 0.2537, 0.3066], ["O", "2a", 0.0282, 0.5222, 0.5654], ["O", "2a", 0.265, 0.2364, 0.4506], ["N", "2a", 0.3337, 0.8064, 0.5392], ["Cl", "2a", 0.4317, 0.9183, 0.089]], "relaxed_in": "r²SCAN+rVV10", "starting_structure": "a measured one from the Crystallography Open Database"}, "values": {"gap_slope_with_pressure_meV_per_GPa": -113, "gap_slope_with_log_volume_eV": 1.35, "least_direct_gap_slope_with_log_volume_eV": 0.88, "hydrostatic_bulk_modulus_GPa": 11.9}, "ground_state": {"method": "r²SCAN+rVV10", "program": "dft", "energy_above_hull_meV_per_atom": 189, "band_gap_eV": 4.3, "magnetic_order": "none"}, "notes_on_the_results": {"notes": ["With 2% less and more volume (steps of 0.02 in ln V), and the shape and atoms relaxed, the pressure changes by +0.26 and −0.21 GPa, which is a bulk modulus of 11.9 GPa. Each 1% of volume changes a by 0.35%, b by 0.25% and c by 0.46%, and the angles too.", "The r²SCAN+rVV10 gap changes by −28 meV when squeezed and by +26 meV when stretched, so dE/d ln V is 1.35 eV and dE/dP is −113.5 meV per GPa.", "The least direct gap changes by −18 meV when squeezed and by +17 meV when stretched, so its dE/d ln V is 0.88 eV and its dE/dP is −73.9 meV per GPa.", "A slope of under 1 eV in the volume is within the method's error, so even its sign is unsure."]}, "run_times": {"this_property": ["r²SCAN+rVV10 relaxation in a fixed cell, 9 runs (58 atoms, 72 k-points): from 40 s (1 step) to 2.3 min (12 steps) on 16 vCPUs (Intel Xeon), summing to 15 min.", "r²SCAN+rVV10 single point with band energies, 3 runs (58 atoms, 24 k-points): from 28 s to 30 s (both of those: bands at 40 k-points) on 16 vCPUs (Intel Xeon), summing to 88 s.", "Together these used 4.3 vCPU-hours."]}}